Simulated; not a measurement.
{"formula": "BN", "space_group": "F-43m", "property": "the optical frequencies, with the atoms that move in each", "method": {"name": "lattice dynamics at Γ, starting from the crystal as relaxed in rVV10", "program": "VASP 6.6.1", "run_in": "rVV10", "as_run": ["VASP calculated the vibrations at Γ from displacements in rVV10, for the relaxed crystal."], "in_general": "The harmonic frequencies at the zone centre of the primitive cell are calculated in the ground state's own method and magnetic order, for a metal or an insulator. They leave out the longitudinal shift, anharmonicity and the rest of the zone, so they can't show that a crystal is stable. Against 15 or more crystals' measurements, r²SCAN's and HSE06's highest frequency was typically 2 or 3% off, more if soft. Our DFT code gives the force constants, or VASP the forces on displaced atoms, from which our own scripts take them. The scripts impose the crystal's symmetry and the acoustic sum rule, and find the modes."}, "notes": ["VASP calculated the vibrations at Γ from displacements in rVV10, for the relaxed crystal."], "structure": {"cell": {"a": 3.639}, "sites": [["B", "4a", 0, 0, 0], ["N", "4c", 0.25, 0.25, 0.25]], "relaxed_in": "rVV10", "starting_structure": "a measured one from the Crystallography Open Database"}, "values": {"lowest_optical_vibration_at_Γ_in_cm⁻¹": 1001, "highest_vibration_at_Γ_without_the_longitudinal_shift_in_cm⁻¹": 1001}, "notes_on_the_results": {"notes": ["Optical vibrations at Γ in cm⁻¹: 1001 (×3). Its kinetic energy is 56% B and 44% N. In a polar crystal these are the transverse frequencies.", "Each element's frequency in cm⁻¹, if one of its atoms moved in every primitive cell, all in step, with the other atoms held, as a root mean square over sites and directions: B 752 and N 661. That leaves out the forces between an atom and its own copies, the nearest 2.6 Å away, so an atom that moved alone could be far faster. The root mean square of all the frequencies at Γ, with the three acoustic ones as zero, is 708 cm⁻¹."]}, "run_times": {"this_calculation": ["VASP, rVV10 forces in one displaced cell for Γ phonons, 2 runs (2 atoms, 9×9×9 k-mesh): 15 to 19 s each on 16 vCPUs."]}}